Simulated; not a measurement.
{"formula": "Ba3BiFe2O8", "space_group": "P-3m1", "property": "phonon spectrum", "method": {"name": "harmonic phonons by finite displacements in r²SCAN+U", "program": "Our DFT code for the forces and phonopy 4.13 for the interpolation, with our own scripts for the force constants and sums", "known_error": "In our tests of r²SCAN, 11 of 136 crystals with a measured structure had an imaginary mode, and in 7 crystals whose lowest mode was at 20i to 73i cm⁻¹, VASP's lay within 9 cm⁻¹ of it."}, "notes": ["The force constants are from frozen waves at 4 distinct wavevectors, on a superlattice that is at least 11 Å across.", "The LO–TO splitting is from Born charges and ε∞ found by perturbation theory in our DFT code with PBEsol+U, on the crystal as relaxed in PBEsol+U, with a U of 3.5 eV on Fe, so the longitudinal modes and the highest frequency are less sure than the rest.", "The optical frequencies at Γ are without the shift of the longitudinal modes.", "The zone's boundary is listed only where a wave doubles the cell.", "The dispersion's lines are in the reciprocal axes of the conventional cell, and run from Γ up to the wave that doubles the primitive cell. A point with * is interpolated, which is least sure for the lowest branches, and can make a real mode imaginary. At ζ = 0 the longitudinal modes have their shift for that direction.", "A negative frequency is an imaginary one.", "The vibrations are calculated without spin–orbit coupling, which can shift them with such heavy atoms.", "The remaining notes are on the crystal's structure and ground state.", "In our tests on oxides, the gap in r²SCAN with a U missed measured ones by 0.5 eV on average, and was about as often too wide as too narrow.", "r²SCAN+U can choose the wrong magnetic order, or give one to a crystal that really has none."], "caution": "Some of these results are doubtful; see the notes after them.", "structure": {"cell": {"a": 5.978, "c": 7.561}, "sites": [["Ba", "1a", 0, 0, 0], ["Ba", "2d", "1/3", "2/3", 0.3421], ["Bi", "1b", 0, 0, 0.5], ["Fe", "2d", "1/3", "2/3", 0.7898], ["O", "2d", "1/3", "2/3", 0.0252], ["O", "6i", 0.1686, 0.8314, 0.6829]], "relaxed_in": "r²SCAN+U (U = 2.5 eV on Fe)", "starting_structure": "a calculated one from the Alexandria database"}, "values": {"has_imaginary_modes": true, "most_imaginary_frequency_cm-1": -101, "most_imaginary_at": "Γ", "highest_frequency_cm-1": 821, "optical_frequencies_at_gamma_cm-1": [-101, -101, 26, 50, 50, 72, 72, 83, 87, 87, 92, 98, 98, 105, 119, 145, 145, 155, 155, 227, 234, 234, 234, 253, 253, 258, 258, 282, 286, 286, 342, 506, 506, 574, 574, 586, 647, 724, 731], "highest_longitudinal_frequency_at_gamma_cm-1": 815, "frequencies_at_zone_boundary_cm-1": {"A": [-99, -99, 27, 36, 36, 61, 61, 71, 71, 92, 92, 95, 99, 100, 100, 105, 112, 120, 120, 125, 168, 168, 227, 227, 238, 240, 254, 254, 270, 270, 277, 277, 298, 329, 506, 506, 574, 574, 604, 644, 724, 821], "M": [-84, -62, -49, 62, 67, 70, 71, 74, 83, 86, 90, 94, 94, 107, 122, 129, 131, 159, 161, 172, 177, 183, 186, 200, 207, 221, 245, 255, 266, 284, 289, 319, 325, 332, 509, 531, 575, 595, 635, 644, 720, 722], "L": [-70, -52, -47, 53, 60, 72, 74, 78, 81, 85, 87, 98, 100, 134, 135, 141, 148, 151, 170, 170, 176, 181, 192, 202, 205, 212, 250, 264, 269, 270, 281, 288, 317, 322, 509, 534, 575, 585, 627, 648, 729, 740]}, "dispersion_cm-1": {"(ζ, 0, 0)": {"ζ = 0": [-101, -80, 0, 0, 0, 26, 50, 50, 72, 74, 83, 87, 87, 93, 98, 105, 117, 119, 145, 145, 155, 189, 227, 234, 234, 246, 253, 258, 258, 263, 282, 286, 286, 342, 506, 574, 574, 574, 586, 647, 724, 731], "ζ = 1/4*": [-95, -29, -11, 7, 39, 46, 74, 81, 83, 83, 87, 90, 91, 97, 105, 114, 120, 130, 140, 143, 173, 179, 211, 220, 225, 241, 245, 258, 265, 278, 288, 292, 310, 339, 508, 543, 574, 584, 623, 643, 722, 727], "ζ = 1/2": [-84, -62, -49, 62, 67, 70, 71, 74, 83, 86, 90, 94, 94, 107, 122, 129, 131, 159, 161, 172, 177, 183, 186, 200, 207, 221, 245, 255, 266, 284, 289, 319, 325, 332, 509, 531, 575, 595, 635, 644, 720, 722]}, "(ζ, ζ, 0)": {"ζ = 0": [-101, -80, 0, 0, 0, 26, 50, 50, 72, 74, 83, 87, 87, 93, 98, 105, 117, 119, 145, 145, 155, 189, 227, 234, 234, 246, 253, 258, 258, 263, 282, 286, 286, 342, 506, 574, 574, 574, 586, 647, 724, 731], "ζ = 1/3*": [-87, -58, -58, 68, 70, 70, 70, 84, 84, 94, 96, 96, 112, 122, 122, 128, 139, 146, 146, 170, 170, 170, 211, 211, 213, 222, 222, 259, 265, 286, 286, 320, 332, 332, 531, 531, 532, 632, 632, 635, 720, 720], "ζ = 1/2": [-84, -62, -49, 62, 67, 70, 71, 74, 83, 86, 90, 94, 94, 107, 122, 129, 131, 159, 161, 172, 177, 183, 186, 200, 207, 221, 245, 255, 266, 284, 289, 319, 325, 332, 509, 531, 575, 595, 635, 644, 720, 722]}, "(0, 0, ζ)": {"ζ = 0": [-101, -101, 0, 0, 0, 26, 50, 50, 72, 72, 87, 87, 92, 93, 98, 98, 105, 135, 145, 145, 155, 155, 234, 234, 234, 253, 253, 258, 258, 265, 286, 286, 310, 342, 506, 506, 574, 574, 594, 647, 724, 815], "ζ = 1/4*": [-100, -100, 23, 23, 26, 55, 55, 59, 72, 72, 89, 89, 99, 100, 100, 103, 105, 131, 131, 131, 164, 164, 230, 230, 233, 254, 254, 256, 263, 263, 283, 283, 307, 334, 506, 506, 574, 574, 599, 646, 724, 818], "ζ = 1/2": [-99, -99, 27, 36, 36, 61, 61, 71, 71, 92, 92, 95, 99, 100, 100, 105, 112, 120, 120, 125, 168, 168, 227, 227, 238, 240, 254, 254, 270, 270, 277, 277, 298, 329, 506, 506, 574, 574, 604, 644, 724, 821]}}, "density_of_states": {"bin_width_cm-1": 50, "percent_of_modes": [3, 21, 14, 10, 10, 11, 6, 0, 0, 0, 5, 3, 6, 0, 4, 1, 0], "percent_imaginary": 6.5}, "mean_frequency_cm-1": null, "zero_point_energy_meV_per_atom": null, "vibrational_entropy_J_per_K_mol_atoms": null, "isochoric_heat_capacity_J_per_K_mol_atoms": null}, "ground_state": {"method": "r²SCAN+U", "program": "our DFT code", "energy_above_hull_meV_per_atom": 74, "magnetic_order": "antiferromagnetic"}, "notes_on_the_results": {"notes": ["There are imaginary modes at 4 of the 4 wavevectors that were calculated. The lowest calculated mode is 101i cm⁻¹ at Γ. It has 75% of its kinetic energy on O and 25% on Ba, and moves the atoms mostly perpendicular to c. O moves furthest. So the crystal would distort at 0 K, unless zero-point motion prevents it. Heat can make such a structure stable, which harmonic phonons can't show.", "The sums over the modes don't count as values, since they need every mode to be real. With every imaginary mode, which is 6.5% of all, taken as a real one of the same size, the sums over the zone give a mean frequency of 245 cm⁻¹, a zero-point energy of 45.6 meV per atom, and at 298 K an entropy of 31.0 and a heat capacity of 21.4 J/(K·mol of atoms). The lowest gap in the spectrum runs from 342 to 506 cm⁻¹.", "The forces are those of its calculated antiferromagnetic order at 0 K."]}, "run_times": {"this_property": ["Our DFT code, r²SCAN+U single point, 49 runs (spin-polarised): from 18 s (28 atoms, 72 k-points) to 1.9 min (56 atoms, 36 k-points) on 16 vCPUs, summing to 48 min.", "Our DFT code, PBEsol+U single point (28 atoms, 36 k-points, spin-polarised): 28 s on 4 vCPUs (Intel Xeon).", "Our DFT code, PBEsol+U single point, 2 runs (28 atoms, spin-polarised): 20 s (144 k-points) and 24 s (192 k-points) on 16 vCPUs (AMD EPYC).", "Our DFT code, PBEsol+U relaxation (28 atoms, 50 k-points, spin-polarised, 5 steps): 15 s on 16 vCPUs (AMD EPYC).", "Our DFT code, PBEsol+U single point with band energies, 2 runs (28 atoms, 144 k-points, spin-polarised): 18 s (bands at 13 k-points) and 31 s (bands at 52 k-points) on 16 vCPUs.", "Our DFT code, PBEsol+U DFPT permittivity and Born charges with their ground state (28 atoms, 54 k-points, further k-points of its own for the field's response, spin-polarised): 80 s on 16 vCPUs (AMD EPYC).", "phonopy, phonon spectrum and thermal properties from given force constants (14 atoms): 8 s on 4 vCPUs (Intel Xeon).", "phonopy, phonon density of states from given force constants (14 atoms): 4 s on 4 vCPUs (Intel Xeon).", "phonopy, phonon dispersion from given force constants (14 atoms): 1 s on 4 vCPUs (Intel Xeon).", "Together these used 14 vCPU-hours."]}}